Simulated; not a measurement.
{"formula": "Ag3Mg2F7", "space_group": "I4/mmm", "property": "dielectric response", "method": {"name": "r²SCAN perturbation theory, at 0 K", "program": "dft", "known_error": "In our tests against measurements, in r²SCAN, electronic permittivities under 5, in transition metals' compounds, were typically 10% off (4 crystals), and static ones under 20 were 4% off (85, mostly measured at room temperature)."}, "notes": ["The indices and the reflectance, at normal incidence, hold well below the gap and above the vibrations, and the polarisability is by Clausius and Mossotti's relation. A single permittivity is a mean over directions, and the single index and the reflectance follow from the mean electronic permittivity. The principal indices are listed lowest first, and the birefringence is their spread.", "Tensors have x along a and y in the plane of a and b, and a Born tensor is that of the atom at its site's listed position, with a row for each direction of the field. An element's sites are numbered in the structure's order.", "The listed frequencies are harmonic, at Γ and transverse, with each degenerate set given once. Stability away from Γ wasn't calculated.", "The remaining notes are on the crystal's structure and ground state.", "r²SCAN puts Cu's and Ag's filled d levels too high, so such a compound's gap is typically 1 to 2 eV too narrow, and can close."], "values": {"static_permittivity": 16.2, "electronic_permittivity": 2.72, "ionic_permittivity": 13.5, "refractive_index": 1.65, "principal_refractive_indices": [1.64, 1.655, 1.655], "birefringence": 0.016, "reflectance_below_the_gap": 0.06, "electronic_polarisability_Å3_per_formula_unit": 13.2, "static_permittivity_tensor": [[20.0, 0, 0], [0, 20.0, 0], [0, 0, 8.57]], "electronic_permittivity_tensor": [[2.74, 0, 0], [0, 2.74, 0], [0, 0, 2.69]], "born_charges_e": [{"site": "Ag1", "mean": 1.49, "tensor": [[1.49, 0, 0], [0, 1.49, 0], [0, 0, 1.5]]}, {"site": "Ag2", "mean": 1.39, "tensor": [[1.34, 0, 0], [0, 1.34, 0], [0, 0, 1.49]]}, {"site": "Mg", "mean": 2.06, "tensor": [[2.04, 0, 0], [0, 2.04, 0], [0, 0, 2.1]]}, {"site": "F1", "mean": -1.19, "tensor": [[-1.16, 0, 0], [0, -1.16, 0], [0, 0, -1.24]]}, {"site": "F2", "mean": -1.23, "tensor": [[-1.16, 0, 0], [0, -1.16, 0], [0, 0, -1.39]]}, {"site": "F3", "mean": -1.18, "tensor": [[-1.19, 0, 0], [0, -1.19, 0], [0, 0, -1.17]]}], "infrared_active_frequencies_cm-1": [48, 72, 93, 120, 142, 158, 263, 307, 434, 504, 555], "permittivity_that_each_adds": [1.26, 8.92, 0.32, 0.0, 1.06, 0.04, 1.03, 0.35, 0.1, 0.13, 0.24], "other_optical_frequencies_cm-1": [38, 97, 111, 120, 149, 151, 209, 249, 357, 496, 554], "highest_polar_longitudinal_frequency_cm-1": 600}, "structure": {"cell": {"a": 3.895, "c": 20.02}, "sites": [["Ag", "2a", 0, 0, 0], ["Ag", "4e", 0, 0, 0.189], ["Mg", "4e", 0, 0, 0.4015], ["F", "2b", 0, 0, 0.5], ["F", "4e", 0, 0, 0.3032], ["F", "8g", 0, 0.5, 0.097]], "relaxed_in": "r²SCAN", "starting_structure": "a calculated one from the Alexandria database"}, "ground_state": {"method": "r²SCAN", "program": "dft", "energy_above_hull_meV_per_atom": 28, "magnetic_order": "none"}, "notes_on_the_results": {"notes": ["Of the 13.5 that the ions add to the mean permittivity, 8.92 comes from the vibration at 72 cm⁻¹ (kinetic energy 54% F and 38% Ag) and 1.26 from that at 48 cm⁻¹ (94% Ag). The polar vibrations' mean frequency, weighted by what each adds and taken over inverse squares, is 75 cm⁻¹.", "The lowest optical vibration's kinetic energy is 88% Ag, and the highest one's 66% F and 34% Mg.", "The structure's symmetry forbids piezoelectricity."]}, "run_times": {"this_property": ["r²SCAN DFPT Γ-point phonons, permittivity and Born charges with their ground state (12 atoms, 100 k-points, further k-points of its own for the field's response): 47 s on 16 vCPUs (Intel Xeon)."]}}